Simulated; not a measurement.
{"formula": "ScRu3Al2", "space_group": "Cmmm", "property": "magnetic moments under pressure", "method": {"name": "r²SCAN, from cells of slightly less and more volume with the shape and atoms relaxed, at 0 K", "program": "dft", "known_error": "In our tests of r²SCAN on three strongly magnetic metals, the net moment's fall with pressure was within 12% of the measured one in two of them, but three times too small in YFe₂, and in 29 crystals whose d ln m/d ln V was 1 or more, another meta-GGA found no magnetic order in half, and typically differed by a factor of two in the rest."}, "caution": "The crystal's structure or ground state is in some doubt; see the notes after the results.", "values": {"log_moment_slope_with_log_volume": 14.6, "hydrostatic_bulk_modulus_GPa": 185}, "structure": {"cell": {"a": 4.302, "b": 12.923, "c": 3.088}, "sites": [["Sc", "2a", 0, 0, 0], ["Ru", "2c", 0.5, 0, 0.5], ["Ru", "4j", 0, 0.1775, 0.5], ["Al", "4i", 0, 0.3367, 0]], "relaxed_in": "r²SCAN", "starting_structure": "a calculated one from the Alexandria database"}, "ground_state": {"method": "r²SCAN", "program": "dft", "energy_above_hull_meV_per_atom": 9, "magnetic_order": "ferromagnetic", "kind_of_order_is_decided_in_this_method": false}, "notes_on_the_results": {"notes": ["With 2% less and more volume (steps of 0.02 in ln V), and the shape and atoms relaxed, in the same magnetic order, the pressure changes by +3.86 and −3.53 GPa, which is a bulk modulus of 185 GPa. Each 1% of volume changes a by 0.34%, b by 0.30% and c by 0.36%.", "The integral of the spin density's size, which is 0.09 μB per atom, changes by −32.19% when squeezed and by +26.33% when stretched, so d ln m/d ln V is 14.63. The net moment changes by −0.145 and +0.115 μB per formula unit.", "The remaining notes are on the crystal's structure and ground state.", "The magnetic order is undecided, since the lowest states are too close to rank with confidence. DFT often gives a metal weak moments that the real one lacks, so this one's may not be real."]}, "run_times": {"this_property": ["r²SCAN relaxation in a fixed cell, 6 runs (6 atoms, 1,080 k-points, spin-polarised): from 13 s (1 step) to 23 s (4 steps) on 16 vCPUs (AMD EPYC), summing to 1.8 min."]}}